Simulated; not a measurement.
{"title": "The residual resistivity of NiAl (CsCl type) with Ni on sites of Al, 6.1 for each 100 of all its sites, which is 12% of its Al sites", "composition, at.%": {"Ni": 56.1, "Al": 43.9}, "the perfect crystal": "NiAl (CsCl type), Pm-3m (221)", "series": ["The residual resistivity of NiAl (CsCl type) with Ni on sites of Al", "The residual resistivity of NiAl (CsCl type) with defects, about 6 for each 100 of all the crystal's sites", "The residual resistivity of aluminides with the other element on sites of Al, about 6 for each 100 of all the crystal's sites"], "method": "The Kubo–Greenwood formula, summed by our own script on the levels and velocities of plane-wave PAW DFT in VASP 6.6.1, in r²SCAN, PBEsol and LDA, all on structures that PBEsol relaxed at 400 eV on 2×2×2 k-points. Each method has one self-consistent run on each cell, on 8 other inequivalent k-points, at 400 eV, with a Gaussian smearing of 0.1 eV and the PBE PAW datasets Al and Ni. These cells have no spin, since PBEsol, begun with parallel moments, had kept none over 0.15 μB by the end of its relaxation, though its iterations can lose weak ones. A periodic cell conducts perfectly by itself, so each one's conductivity, as a mean over directions, was summed with an added scattering rate η of 0.1 to 0.5 eV (a Lorentzian's half width), and fitted to 1/(ρ + aη) + cη. The result is the cells' mean ρ, and the extrapolation is our own. The atoms are at rest, so it leaves out phonons, as well as grain boundaries, surfaces, spin–orbit coupling and localisation beyond the cell.", "structures found by": "Three supercells of different shapes each had 106 Ni and 106 Al sites. In each, 13 random Al atoms were replaced by Ni. Each cell was shaken and relaxed on the learned potential PET-MAD, and PBEsol then relaxed its atoms and its cell. The disorder is frozen in, and wasn't annealed. We didn't calculate whether the crystal would hold so much, or would hold it in this form, so a real film may instead have other defects, clusters or a second phase.", "our tests": "We compared about 680 of our results with about 3 defects for each 100 sites, in PBEsol, with the dilute limit by another method and program, which they needn't match exactly. In hosts with ample carriers, about 530 defects with no spin gave a median of 0.99 times that limit, with four fifths between 0.78 and 1.22 times, and all between 0.3 and 2.5. Another 70 weak scatterers, whose limit is under 5 µΩ·cm, gave 0.8 to 2.3 times, and 34 that were run with spin 0.2 to 1.9. In semimetals and other hosts with few carriers, 46 gave 0.1 to 3.3 times. That leaves out the cases that we call unresolved and ten whose guests lay in another place, and no larger amount was compared. The functionals share these errors, so their spread is no bound on them.", "lab check": "This method narrowly passed its lab check on crystals. r²SCAN (or PBEsol, for three with moments) was off by a factor of 1.32 on average, where our limit for passing is 1.35, against the measured residual resistivities of 21 crystals with 2 to 26% of vacancies or solutes. It gave 0.6 to 1.3 times the measured value, but 3.5 times for one nitride whose perfect crystal is unstable. It put in the right order all ten pairs that differ only in amount, and whose measured values differ by over 20%. None had interstitials or exchanged atoms, and none was of NiAl, TiN, Ru, Mo, Rh or Ir.", "results": {"r²SCAN": {"the residual resistivity, in µΩ·cm": 18.9, "the same from each cell alone, µΩ·cm": [19.0, 17.8, 19.9], "the same from η of 0.2 to 0.6 eV, µΩ·cm": 20.7, "the same for the perfect crystal, which should give zero, µΩ·cm": 0.3, "states at the Fermi level, per eV and atom": 0.5, "the perfect crystal's states there": 0.38}, "PBEsol": {"the residual resistivity, in µΩ·cm": 18.4, "the same from each cell alone, µΩ·cm": [18.6, 17.3, 19.4], "the same from η of 0.2 to 0.6 eV, µΩ·cm": 20.3, "the same for the perfect crystal, which should give zero, µΩ·cm": 0.3, "states at the Fermi level, per eV and atom": 0.51, "the perfect crystal's states there": 0.39}, "LDA": {"the residual resistivity, in µΩ·cm": 18.1, "the same from each cell alone, µΩ·cm": [18.3, 16.9, 19.0], "the same from η of 0.2 to 0.6 eV, µΩ·cm": 19.9, "the same for the perfect crystal, which should give zero, µΩ·cm": 0.3, "states at the Fermi level, per eV and atom": 0.5, "the perfect crystal's states there": 0.39}}, "the methods' range, as % of their mean": 4, "the resistivity over the number of defects for each 100 of all the sites, µΩ·cm": {"r²SCAN": 3.1, "PBEsol": 3.0, "LDA": 3.0}, "each element's rough share of the states at the Fermi level within the atoms' spheres, in r²SCAN, %": {"Ni": 94, "Al": 6}, "the relaxed cells, in PBEsol": {"density, g/cm³": 6.45, "the perfect crystal's density, g/cm³": 6.1, "swelling over the perfect crystal with as many sites, % by volume (unsure by 0.5 points or more)": -1.2, "the largest principal strain of any cell against the perfect crystal, at equal volumes, % (unsure by up to 2 points)": 0.9, "rms move of the atoms from their sites, Å": 0.06, "shortest and typical distance from an atom of the first element to the nearest of the second, Å": {"Al–Al": [2.79, 2.82], "Al–Ni": [2.35, 2.43], "Ni–Ni": [2.4, 2.49]}}, "the first cell": {"vectors, Å": [[-0.005, -11.49, 5.679], [2.826, -5.743, -11.357], [14.14, 2.878, 2.839]], "atoms, Å": [["Al", 4.25, -10.13, -7.1], ["Al", 4.18, -15.86, -4.27], ["Al", 4.36, -12.92, -4.33], ["Al", 4.27, -12.93, -1.41], ["Al", 4.25, -10.05, -4.25], ["Al", 4.26, -10.07, -1.42], ["Al", 4.17, -10.0, 1.43], ["Al", 4.24, -10.1, 4.27], ["Al", 4.22, -7.18, -7.17], ["Al", 4.22, -7.2, -4.26], ["Al", 4.23, -7.21, -1.34], ["Al", 4.24, -7.18, 4.28], ["Al", 4.27, -4.28, -7.09], ["Al", 4.33, -4.31, -4.26], ["Al", 4.25, -4.29, -1.35], ["Al", 7.07, -10.01, -7.18], ["Al", 4.33, -12.91, 1.43], ["Al", 4.26, -1.43, -1.45], ["Al", 4.18, -1.48, 1.4], ["Al", 7.06, -15.76, -4.27], ["Al", 7.07, -12.92, -1.42], ["Al", 7.07, -10.07, -4.26], ["Al", 7.15, -10.04, -1.41], ["Al", 7.09, -10.12, 1.44], ["Al", 7.13, -9.97, 4.28], ["Al", 7.06, -7.18, -7.11], ["Al", 7.05, -7.12, -4.25], ["Al", 7.04, -7.18, -1.38], ["Al", 6.97, -7.2, 1.5], ["Al", 9.78, -12.92, -4.32], ["Al", 7.06, -4.33, -7.03], ["Al", 7.03, -4.35, -1.46], ["Al", 6.97, -4.3, 1.41], ["Al", 7.04, -4.36, 4.25], ["Al", 7.18, -1.42, -1.51], ["Al", 7.09, -1.41, 1.4], ["Al", 9.9, -7.18, -7.12], ["Al", 7.08, 1.43, 1.42], ["Al", 9.88, -12.91, -1.41], ["Al", 9.89, -10.04, -4.17], ["Al", 9.9, -10.01, 1.41], ["Al", 9.9, -7.18, -4.27], ["Al", 9.88, -7.22, -1.41], ["Al", 9.88, -7.15, 1.43], ["Al", 9.82, -7.21, 4.27], ["Al", 12.71, -12.89, -4.24], ["Al", 9.88, -4.3, -7.11], ["Al", 9.83, -4.34, -4.28], ["Al", 9.87, -4.26, -1.42], ["Al", 9.87, -4.33, 1.43], ["Al", 9.89, -4.32, 4.26], ["Al", 9.79, -1.45, -4.16], ["Al", 9.88, -1.46, 1.34], ["Al", 12.72, -7.19, -7.11], ["Al", 9.9, 1.48, 1.33], ["Al", 12.78, -12.93, -1.41], ["Al", 12.72, -10.06, -4.26], ["Al", 12.61, -10.05, -1.41], ["Al", 12.69, -10.05, 1.44], ["Al", 12.62, -10.04, 4.27], ["Al", 12.73, -7.18, -4.27], ["Al", 12.74, -7.17, -1.41], ["Al", 12.73, -7.17, 1.43], ["Al", 12.82, -7.15, 4.27], ["Al", 12.73, -7.15, 7.19], ["Al", 12.72, -4.29, -7.11], ["Al", 12.72, -4.3, -4.27], ["Al", 12.74, -4.31, -1.43], ["Al", 12.73, -4.31, 1.43], ["Al", 12.73, -4.29, 4.25], ["Al", 15.63, -10.04, -4.26], ["Al", 12.69, -1.42, -4.25], ["Al", 12.63, -1.45, -1.44], ["Al", 12.72, -1.43, 1.41], ["Al", 12.72, -1.44, 4.25], ["Al", 12.71, 1.43, 1.39], ["Al", 15.63, -4.26, -7.11], ["Al", 15.56, -10.12, -1.41], ["Al", 15.56, -10.06, 1.43], ["Al", 1.4, -12.89, 1.43], ["Al", 15.56, -7.19, -4.26], ["Al", 15.56, -7.2, -1.41], ["Al", 1.41, -10.09, -1.34], ["Al", 1.41, -10.02, 4.18], ["Al", 15.55, -4.31, -4.25], ["Al", 15.56, -4.3, -1.42], ["Al", 1.43, -7.15, -1.42], ["Al", 1.5, -7.23, 1.49], ["Al", 15.55, -1.4, -4.33], ["Al", 1.42, -4.3, -4.27], ["Al", 1.42, -4.31, -1.44], ["Al", 1.49, -4.24, 1.41], ["Al", 1.4, -1.44, -1.38], ["Ni", 0.04, -5.73, 2.79], ["Ni", 14.14, -8.6, 8.46], ["Ni", 2.89, -14.34, -5.68], ["Ni", 2.88, -14.33, -2.86], ["Ni", 2.83, -11.5, -5.64], ["Ni", 2.84, -11.53, -2.85], ["Ni", 2.86, -11.52, 0.02], ["Ni", 2.83, -11.53, 2.83], ["Ni", 2.82, -8.66, -8.51], ["Ni", 2.83, -8.64, -5.69], ["Ni", 2.82, -8.63, -2.81], ["Ni", 2.81, -8.63, -0.03], ["Ni", 4.23, -7.21, 1.43], ["Ni", 2.87, -8.63, 2.9], ["Ni", 2.81, -5.72, -8.49], ["Ni", 2.84, -5.72, -5.7], ["Ni", 2.86, -5.72, -2.84], ["Ni", 2.83, -5.74, 0.03], ["Ni", 4.24, -4.27, 1.41], ["Ni", 2.87, -5.73, 2.81], ["Ni", 2.85, -2.86, -5.65], ["Ni", 2.85, -2.86, -2.86], ["Ni", 2.83, -2.84, -0.05], ["Ni", 2.82, 0.0, 0.0], ["Ni", 5.65, -14.43, -5.7], ["Ni", 7.07, -12.93, -4.29], ["Ni", 5.66, -14.39, -2.84], ["Ni", 5.7, -11.42, -5.69], ["Ni", 5.69, -11.47, -2.83], ["Ni", 5.67, -11.46, 0.0], ["Ni", 5.67, -11.45, 2.86], ["Ni", 5.64, -8.6, -8.5], ["Ni", 5.64, -8.61, -5.69], ["Ni", 5.66, -8.61, -2.83], ["Ni", 5.67, -8.68, 0.02], ["Ni", 5.63, -8.68, 2.86], ["Ni", 7.01, -7.17, 4.25], ["Ni", 5.63, -8.67, 5.66], ["Ni", 5.66, -5.73, -8.53], ["Ni", 5.61, -5.81, -5.71], ["Ni", 7.04, -4.38, -4.28], ["Ni", 5.6, -5.79, -2.79], ["Ni", 5.63, -5.76, 0.02], ["Ni", 5.59, -5.74, 2.83], ["Ni", 5.72, -2.83, -5.64], ["Ni", 7.12, -12.87, 1.47], ["Ni", 5.7, -2.87, -2.85], ["Ni", 5.69, -2.8, -0.05], ["Ni", 5.67, -2.82, 2.82], ["Ni", 5.68, -0.02, -0.01], ["Ni", 8.46, -14.38, -2.82], ["Ni", 8.44, -11.41, -5.69], ["Ni", 8.47, -11.5, -2.84], ["Ni", 9.88, -10.03, -1.42], ["Ni", 8.52, -11.49, 0.0], ["Ni", 8.54, -11.37, 2.9], ["Ni", 9.91, -9.97, 4.3], ["Ni", 8.48, -8.61, -5.67], ["Ni", 8.45, -8.56, -2.86], ["Ni", 8.45, -8.58, 0.05], ["Ni", 8.47, -8.59, 2.8], ["Ni", 8.44, -8.55, 5.73], ["Ni", 8.45, -5.75, -8.54], ["Ni", 8.5, -5.78, -5.71], ["Ni", 8.5, -5.77, -2.8], ["Ni", 8.44, -5.74, 0.02], ["Ni", 8.45, -5.74, 2.83], ["Ni", 8.45, -2.86, -5.67], ["Ni", 8.42, -2.99, -2.88], ["Ni", 9.85, -1.5, -1.46], ["Ni", 8.43, -2.92, 0.01], ["Ni", 8.46, -2.89, 2.83], ["Ni", 8.5, 0.01, -0.04], ["Ni", 11.29, -14.33, -2.85], ["Ni", 11.27, -11.48, -5.66], ["Ni", 11.28, -11.53, -2.83], ["Ni", 11.26, -11.53, 0.03], ["Ni", 11.24, -11.48, 2.85], ["Ni", 11.29, -8.64, -5.68], ["Ni", 11.32, -8.57, -2.85], ["Ni", 11.3, -8.57, 0.02], ["Ni", 11.31, -8.55, 2.85], ["Ni", 11.34, -8.51, 5.69], ["Ni", 11.34, -5.73, -8.55], ["Ni", 11.31, -5.74, -5.7], ["Ni", 11.3, -5.74, -2.83], ["Ni", 11.3, -5.73, -0.02], ["Ni", 11.31, -5.76, 2.87], ["Ni", 11.33, -5.75, 5.68], ["Ni", 11.28, -2.86, -5.67], ["Ni", 11.3, -2.92, -2.88], ["Ni", 11.31, -2.91, 0.01], ["Ni", 11.29, -2.87, 2.82], ["Ni", 11.26, -0.03, -0.04], ["Ni", 11.3, 0.02, 2.82], ["Ni", 14.14, -14.39, -2.84], ["Ni", 15.56, -12.89, -1.43], ["Ni", 14.11, -11.43, -2.83], ["Ni", 14.09, -11.45, 0.0], ["Ni", 14.11, -11.49, 2.86], ["Ni", 14.14, -8.63, -5.68], ["Ni", 14.14, -8.65, -2.83], ["Ni", 14.13, -8.64, 0.01], ["Ni", 14.12, -8.65, 2.86], ["Ni", 1.41, -10.05, 1.44], ["Ni", 14.12, -8.64, 5.7], ["Ni", 14.15, -5.73, -5.7], ["Ni", 14.15, -5.76, -2.84], ["Ni", 14.17, -5.75, 0.02], ["Ni", 14.17, -5.69, 2.85], ["Ni", 14.14, -5.7, 5.69], ["Ni", 4.29, -12.89, -7.1], ["Ni", 14.15, -2.88, -5.69], ["Ni", 14.14, -2.84, -2.85], ["Ni", 14.14, -2.85, -0.02], ["Ni", 14.18, -2.86, 2.86], ["Ni", 14.12, 0.0, -0.04], ["Ni", 14.12, -0.02, 2.83], ["Ni", 4.22, -7.18, -9.94]]}, "run_times": ["relaxations with the learned potential PET-MAD, and not DFT, 4 runs (212 atoms): 32 to 41 s each on 4 vCPUs (AMD EPYC).", "PBEsol test for moments, in VASP, 4 runs (212 atoms): 1,815 to 2,996 s each on 32 vCPUs (AMD EPYC, Intel Xeon).", "PBEsol relaxation, in VASP, 5 runs (212 atoms): 535 to 3,468 s each on 32 vCPUs (AMD EPYC, Intel Xeon).", "r²SCAN single point with optical matrix elements, in VASP, 6 runs (212 atoms): 2,941 to 4,685 s each on 32 vCPUs (AMD EPYC, Intel Xeon).", "PBEsol single point with optical matrix elements, in VASP, 6 runs (212 atoms): 1,692 to 3,431 s each on 32 vCPUs (AMD EPYC, Intel Xeon).", "LDA single point with optical matrix elements, in VASP, 6 runs (212 atoms): 1,559 to 3,007 s each on 32 vCPUs (AMD EPYC, Intel Xeon)."]}